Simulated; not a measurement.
{"formula": "In5Sn", "space_group": "R32", "property": "Mössbauer parameters", "of": {"nucleus": "119Sn"}, "method": {"name": "r²SCAN", "program": "dft", "known_error": "In our tests its isomer shifts missed 27 measured ones by 0.12 mm/s on average, and its splittings were typically a quarter off, and too large for tin(II)."}, "notes": ["The parameters are for atoms at rest. Velocities are for the γ ray of 23.87 keV. The splitting has the sign of eQVzz, for the excited level's tabulated quadrupole moment Q of −132 mb (Stone, IAEA, INDC(NDS)-0833, 2021).", "The isomer shift is against CaSnO₃ or SnO₂, from the density at the nucleus by a straight line that is fitted to the measured shifts of 27 sites. How well it ranks similar crystals hasn't been tested.", "Spin–orbit coupling is left out, which can move the gradients at and beside In and Sn. In our tests it moved some heavy elements' by next to nothing, and Bi's in Bi₂Se₃ by over half.", "The remaining notes are on the crystal's structure and ground state.", "r²SCAN puts grey tin, the reference for Sn, about 0.1 eV per atom too far below white tin, the metal (against the real difference in Mehl et al., arXiv:2010.07168). So a metal's formation energy can be about 0.1 eV too high for each Sn atom, as our fit to measured intermetallics also finds, with a wide scatter. That changes its energy above the hull only where elemental Sn is a competing phase."], "caution": "Some of these results are doubtful; see the notes after them.", "values": {"sites": {"Sn": {"isomer_shift_mm_per_s": 2.84, "quadrupole_splitting_mm_per_s": 0.04}}}, "structure": {"cell": {"a": 5.715, "c": 16.937}, "sites": [["In", "6c", 0, 0, 0.1721], ["In", "9d", 0.6682, 0, 0], ["Sn", "3b", 0, 0, 0.5]], "relaxed_in": "r²SCAN", "starting_structure": "a calculated one, made by putting other elements into a structure from the Materials Project or the Crystallography Open Database and relaxing it with the learned potential PET-OMat"}, "ground_state": {"method": "r²SCAN", "program": "dft", "energy_above_hull_meV_per_atom": 52, "magnetic_order": "none"}, "notes_on_the_results": {"notes": ["At Sn, a coarser mesh of k-points changes the quadrupole splitting by 0.02 mm/s.", "So its gradient, in 10²¹ V/m², isn't given as a value: Vzz = −0.51 along c and η = 0.", "By Löwdin's projections, Sn's valence shell holds 1.58 s and 2.27 p electrons, of which the p orbital along the axis of Vzz holds 0.77 electrons, and the two across it 0.75 each on average. These counts move charge from anions to cations, so they compare only between sites with like neighbours, and to about 0.03 electron. In our tests an imbalance of under 0.2 electron followed the gradient poorly. In a few test crystals an s electron was worth about +3.6 mm/s of shift, and a p electron −0.4.", "The remaining notes are on the crystal's structure and ground state.", "Another structure of this formula, one from Alexandria in space group C2/m, lies 14 meV per atom below the crystal."]}, "run_times": {"this_property": ["r²SCAN single point with electric field gradients (6 atoms, 14×14×14 k-mesh): 18 s on 16 vCPUs (AMD EPYC).", "r²SCAN single point with electric field gradients (6 atoms, 11×11×11 k-mesh): 26 s on 4 vCPUs (AMD EPYC).", "r²SCAN single point (6 atoms, 675 k-points): 19 s on 4 vCPUs (AMD EPYC).", "Together these used 7.8 vCPU-minutes."]}}